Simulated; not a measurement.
{"formula": "Hg2CdS3", "space_group": "Cc", "property": "electronic permittivity and Born charges", "method": {"name": "HSE06 perturbation theory, with the ions held, on the structure from r²SCAN+rVV10", "program": "dft", "known_error": "In our tests of HSE06 on 19 crystals without moments, the electronic permittivity was typically 2% from the measured one, and at worst 35% too low."}, "notes": ["The structure's stability wasn't tested in HSE06.", "The values leave out spin–orbit coupling."], "caution": "Some of these results are doubtful; see the notes after them.", "structure": {"cell": {"a": 7.2, "b": 12.468, "c": 7.207, "beta": 109.52}, "sites": [["Hg", "4a", 0.0004, 0.0831, -0.0008], ["Hg", "4a", 0, 0.2507, 0.5], ["Cd", "4a", 0.4993, 0.0834, 0.4988], ["S", "4a", 0.3727, 0.4163, 0.1234], ["S", "4a", 0.3766, 0.0818, 0.1264], ["S", "4a", 0.3762, 0.249, 0.624]], "relaxed_in": "r²SCAN+rVV10", "starting_structure": "a calculated one from the Alexandria database"}, "values": {"electronic_permittivity": null, "refractive_index": null, "principal_refractive_indices": null, "birefringence": null, "reflectance_below_the_gap": null, "electronic_polarisability_Å3_per_formula_unit": null, "electronic_permittivity_tensor": null, "born_charges_e": null}, "ground_state": {"method": "r²SCAN+rVV10", "program": "dft", "energy_above_hull_meV_per_atom": 32, "magnetic_order": "none"}, "notes_on_the_results": {"notes": ["The numbers that follow are only as calculated, and are too unsure to count as results. The response to a field didn't converge with the k-points of our usual mesh, and no finer one was run. The DFT code puts the error of ε∞ at 0.74.", "Electronic permittivity ε∞, with the ions held: 6.81 along b, and from 6.87 to 6.92 in the plane of a and c, with a mean of 6.87. Well below the gap and above the vibrations, the mean gives a refractive index of 2.621, and the birefringence is 0.022.", "Born charges in e, as means over directions: Hg1 +2.70, Hg2 +2.70, Cd +2.29, S1 −2.59, S2 −2.50, S3 −2.60.", "Where the gap without exact exchange is narrow or closed, as it is here, HSE06's electronic permittivity can be far off.", "The remaining notes are on the crystal's structure and ground state.", "In r²SCAN+rVV10, a gap as narrow as this crystal's is often half the real one, or less."]}, "run_times": {"this_property": ["HSE06 single point (12 atoms, 3×3×3 k-mesh): 34 s on 16 vCPUs (AMD EPYC).", "HSE06 DFPT permittivity and Born charges with their ground state (12 atoms, 3×3×3 k-mesh, 6×6×6 k-mesh for the field's response in a reduced basis, 2×2×2 k-mesh for the exact exchange in that response): 22 min on 32 vCPUs (AMD EPYC).", "Together these used 12 vCPU-hours."]}}